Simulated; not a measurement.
{"formula": "Y2GeS", "space_group": "I4_1/amd", "property": "electric field gradients and quadrupole couplings", "method": {"name": "r²SCAN", "program": "dft", "known_error": "In our tests on 74 crystals, 83 quadrupole couplings of various elements lay typically 10% from the measured ones, and within 25% four times in five, though small ones can be far off."}, "notes": ["The gradients are for atoms at rest. Vzz is the tensor's principal value of largest size. A coupling is the size of eQVzz/h, for the isotope's tabulated quadrupole moment Q (Stone, IAEA, INDC(NDS)-0833, 2021)."], "caution": "Some of these results are doubtful; see the notes after them.", "values": {"sites": {"Y": {"Vzz_1e21_V_per_m2": 6.2, "asymmetry": 0.96}, "Ge": {"Vzz_1e21_V_per_m2": -0.92, "asymmetry": 0.0, "isotope": "73Ge", "quadrupole_coupling_size_MHz": 4.37, "highest_NQR_line_MHz": 0.729}, "S": {"Vzz_1e21_V_per_m2": 0.59, "asymmetry": 0.0, "Vzz_axis": "along c (towards a neighbouring Y)", "isotope": "33S", "quadrupole_coupling_size_MHz": 0.986, "highest_NQR_line_MHz": 0.493}}}, "structure": {"origin_choice": 2, "cell": {"a": 5.723, "c": 11.478}, "sites": [["Y", "8e", 0, 0.25, 0.125], ["Ge", "4a", 0, 0.75, 0.125], ["S", "4b", 0, 0.25, 0.375]], "relaxed_in": "r²SCAN", "starting_structure": "a calculated one from the Alexandria database"}, "ground_state": {"method": "r²SCAN", "program": "dft", "energy_above_hull_meV_per_atom": 0, "magnetic_order": "none"}, "notes_on_the_results": {"notes": ["By Löwdin's projections, S's p orbital along the axis of Vzz holds 1.59 electrons, and the two across it 1.60 each on average. These counts move charge from anions to cations, so they compare only between sites with like neighbours, and to about 0.03 electron. In our tests an imbalance of under 0.2 electron followed the gradient poorly.", "At Y and Ge, a coarser mesh of k-points may change the gradient by up to a quarter, or by 0.04 × 10²¹ V/m² where it is small.", "Where the asymmetry is near 1, Vzz's sign and axis say little."]}, "run_times": {"this_property": ["r²SCAN single point with electric field gradients (8 atoms, 2,000 k-points): 9 s on 16 vCPUs (AMD EPYC).", "r²SCAN single point with electric field gradients (8 atoms, 1,024 k-points): 16 s on 4 vCPUs (AMD EPYC).", "r²SCAN single point (8 atoms, 432 k-points): 12 s on 4 vCPUs (AMD EPYC).", "Together these used 4.3 vCPU-minutes."]}}